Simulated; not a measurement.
{"material": "amorphous Sb₃₂Ge₅Se₆₃", "nominal_atomic_percent": {"Ge": 5.0, "Sb": 32.0, "Se": 63.0}, "how_its_cells_were_made": "A learned potential (a NEP) cooled 6 melts of about 100 atoms (starting temperature 1200 K) at 0.7 K/ps, under 0.3 GPa, and another, PET-MAD, annealed them. VASP, in r²SCAN+rVV10 without spin, then relaxed each glass's atoms and volume at 0 K. The melts were cooled under a load, which was chosen to bring six trial glasses near their measured densities. So fast a quench leaves more disorder than a real glass has, and the composition may really crystallise or unmix.", "cells": 6, "density": {"method": "The volume that VASP's r²SCAN+rVV10 gave after the learned potential's quench.", "known_error": "It was about 4% under the measured density in 32 chalcogenide glasses and films.", "g_per_cm3": 5.07}, "thermal_conductivity": {"method": "Calculated by the harmonic theory of Allen and Feldman, in r²SCAN+rVV10 without spin, by our plane-wave PAW DFT code. That relaxed each cell's atoms again at its volume, to 0.003 eV/Å, and found its force constants by perturbation theory, at 300 eV and Γ. They were interpolated to 4×4×4 wavevectors, with the long-ranged forces of the Born charges. Those forces are left out in cells 3, 4 and 5, where the filled and empty levels at that k-point, which may be a defect's, lie within 0.5 eV, and the levels there are smeared by 0.05 eV. A mode's diffusivity sums its couplings to the others by the heat flux, and we gave that sum's delta function a Gaussian's standard deviation of 0.34 to 0.35 meV, which is four spacings of the lower half of the modes. The modes have Bose–Einstein statistics, and the structure is frozen at every temperature. Anharmonicity, the long free paths of sound waves, any electrons' heat and a film's interfaces are left out.", "known_error": "It usually reads low, and it failed its check on changes. For about 35 chalcogenide glasses and films at room temperature, it gave a median of about 0.75 of the measured value, and 0.6 to 1.15 for eight in ten. Most bulk selenides read about 0.7, as did Ge₂Sb₂Te₅, the best-measured film, while one laboratory's films and two Te-rich glasses mostly read high. It followed the changes among bulk Ge–Ga–Se glasses, but among like tellurides it did worse than assuming none. Other temperatures are unchecked, and many such glasses soften or crystallise below 600 K.", "numerical_tests": "In tests on about ten chalcogenide cells, another k-point moved the value at 300 K by up to 4%, and the recommended 500 eV by about 1% at most. Leaving out the Born charges' forces lowered it by 2 to 6%. VASP's force constants, with our own sum, gave 7% more in one cell. Twice the atoms moved GeSe₂'s by −1 ± 3%.", "cautions": ["Some of these results are doubtful; see the notes after them."], "at_300_k_w_per_m_k": 0.166, "its_standard_error_over_the_cells": 0.004, "by_cell_at_300_k_w_per_m_k": {"1": 0.17, "2": 0.147, "3": 0.173, "4": 0.175, "5": 0.164, "6": 0.168}, "thermal_diffusivity_at_300_k_mm2_per_s": 0.126, "by_temperature_w_per_m_k": {"100 K": 0.15, "150 K": 0.159, "200 K": 0.163, "250 K": 0.165, "300 K": 0.166, "400 K": 0.167, "500 K": 0.168, "600 K": 0.168}, "notes_on_the_results": {"cautions": ["In cells 3 and 4, some interpolated modes away from Γ are imaginary, and are left out.", "In cell 3, halving or doubling the Gaussian changes the value at 300 K by 15%.", "In cell 3, halving or doubling the Gaussian changes the value at 100 K by 17%."]}}, "minimum_thermal_conductivity": {"method": "Cahill and Pohl's formula, for comparison, with the speeds of sound from Voigt's averages of VASP's r²SCAN+rVV10 elastic constants. For those a learned potential proposed how the ions follow a strain.", "known_error": "It reads high. For about 35 chalcogenides, the value at 300 K was a median 1.3 times the measured one, and 1.1 to 2.1 for eight in ten. Such cells' Young's moduli average about 14% under the measured ones, so the speeds are probably a little low.", "longitudinal_and_transverse_speeds_km_per_s": [2.3, 1.23], "at_300_k_w_per_m_k": 0.27, "at_high_temperature_w_per_m_k": 0.27}, "thermodynamics": {"method": "Our harmonic sums over the same r²SCAN+rVV10 modes of our DFT code, at constant volume.", "known_error": "They weren't checked against measurements. They leave out anharmonicity, expansion, the glass transition and the configurational entropy.", "heat_capacity_j_per_g_k": {"100 K": 0.203, "150 K": 0.234, "200 K": 0.248, "250 K": 0.256, "300 K": 0.26, "400 K": 0.264, "500 K": 0.266, "600 K": 0.267}, "vibrational_entropy_at_300_k_j_per_k_and_mole_of_atoms": 44.1, "zero_point_energy_mev_per_atom": 22.9}, "vibrations": {"method": "Our sums over the same harmonic r²SCAN+rVV10 modes and Allen–Feldman diffusivities of our DFT code, with the cells pooled. A participation ratio is 1 where all atoms share a mode's energy equally.", "known_error": "They weren't checked against measurements. In four cells of various glasses, VASP's wavenumbers agreed within about 5 cm⁻¹ (root mean square). So small a cell describes the lowest band poorly, and overstates a localised mode's participation ratio.", "columns": ["per cent of the modes", "their mean diffusivity in mm²/s", "per cent of the conductivity at 300 K", "their mean participation ratio at Γ", "per cent of the infrared intensity at Γ, by the Born charges of cells 1, 2 and 6"], "by_wavenumber_per_cm": {"0 to 20": [2.6, 0.55, 11.7, 0.42, 0.4], "20 to 40": [9.6, 0.294, 23.1, 0.5, 2.5], "40 to 60": [12.2, 0.203, 20.2, 0.47, 4.0], "60 to 80": [12.6, 0.151, 15.5, 0.45, 6.3], "80 to 100": [11.5, 0.115, 10.8, 0.41, 7.4], "100 to 120": [8.1, 0.069, 4.5, 0.29, 7.5], "120 to 140": [4.5, 0.04, 1.4, 0.16, 6.6], "140 to 160": [3.7, 0.032, 0.9, 0.09, 11.5], "160 to 180": [6.1, 0.054, 2.6, 0.18, 16.7], "180 to 200": [9.2, 0.065, 4.6, 0.27, 15.6], "200 to 220": [10.0, 0.049, 3.7, 0.25, 9.0], "220 to 240": [4.1, 0.02, 0.6, 0.11, 3.1], "240 to 260": [1.3, 0.004, 0.0, 0.03, 1.6], "260 to 280": [2.3, 0.004, 0.1, 0.04, 2.9], "280 to 300": [1.8, 0.005, 0.1, 0.03, 3.8], "300 to 320": [0.6, 0.002, 0.0, 0.02, 1.2]}}, "run_times": ["r²SCAN+rVV10 relaxation, perturbation theory with a field and Allen–Feldman sums in our DFT code, 3 runs (100 atoms): 1,083 to 1,220 s each on 16 vCPUs (AMD EPYC).", "r²SCAN+rVV10 relaxation, perturbation theory and Allen–Feldman sums in our DFT code, 3 runs (100 atoms): 938 to 1,122 s each on 16 vCPUs (AMD EPYC)."]}